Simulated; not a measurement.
{"formula": "Y4GeAs2", "space_group": "I-42d", "property": "magnetic moments under pressure", "method": {"name": "r²SCAN, from cells of slightly less and more volume with the shape and atoms relaxed, at 0 K", "program": "dft", "known_error": "In our tests of r²SCAN on three strongly magnetic metals, the net moment's fall with pressure was within 12% of the measured one in two of them, but three times too small in YFe₂, and in 29 crystals whose d ln m/d ln V was 1 or more, another meta-GGA found no magnetic order in half, and typically differed by a factor of two in the rest."}, "caution": "The crystal's structure or ground state is in some doubt; see the notes after the results.", "values": {"log_moment_slope_with_log_volume": 1.37, "hydrostatic_bulk_modulus_GPa": 75.3}, "structure": {"cell": {"a": 8.774, "c": 8.754}, "sites": [["Y", "16e", 0.0644, 0.1839, 0.3085], ["Ge", "4a", 0, 0, 0], ["As", "8d", 0.3755, 0.25, 0.125]], "relaxed_in": "r²SCAN", "starting_structure": "a calculated one from the Alexandria database"}, "ground_state": {"method": "r²SCAN", "program": "dft", "energy_above_hull_meV_per_atom": 85, "magnetic_order": "ferromagnetic"}, "notes_on_the_results": {"notes": ["With 2% less and more volume (steps of 0.02 in ln V), and the shape and atoms relaxed, in the same magnetic order, the pressure changes by +1.57 and −1.44 GPa, which is a bulk modulus of 75.3 GPa. Each 1% of volume changes a by 0.34% and c by 0.31%.", "The integral of the spin density's size, which is 0.30 μB per atom, changes by −3.24% when squeezed and by +2.22% when stretched, so d ln m/d ln V is 1.37. The net moment changes by −0.056 and +0.036 μB per formula unit.", "The remaining notes are on the crystal's structure and ground state.", "DFT often gives a metal weak moments that the real one lacks, so this one's may not be real."]}, "run_times": {"this_property": ["r²SCAN relaxation in a fixed cell, 5 runs (14 atoms, 256 k-points, spin-polarised): from 41 s (4 steps) to 63 s (2 steps) on 16 vCPUs, summing to 4.2 min."]}}